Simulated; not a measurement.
{"formula": "Cs2V3MoF12", "space_group": "R-3m", "property": "relaxed structure and formation energy", "method": {"name": "r²SCAN+U (U = 1 eV on V and 2.7 eV on Mo)", "program": "dft", "known_error": "On oxides and halides with a U in our tests, it missed measured formation enthalpies by 0.03 eV per atom and volumes by 1% on average. Its competing phases and elements may have used any of our builds. Put on one zero, their energies agreed within 0.13 meV per atom in nine of ten, but about one magnetic run in fifty ended in another state."}, "notes": ["A learned potential took the relaxation's first steps, and DFT finished it. No distortion of lower symmetry was looked for, except any that an order of spins or orbitals brings, so the crystal may be unstable against one.", "The hull is built from a list of measured and predicted phases of these elements, in the same method. Most of those were relaxed by a learned potential and then loosely by DFT, which in a few left the potential's cell as it was.", "The energies of the metals with a U, and of O₂, F₂ and Cl₂, each have a shift that is fitted to measured formation enthalpies.", "In our tests on fluorides of Cr and Co, the method favoured the metal's higher valence by about 0.2 eV per metal atom, which bears on the energy above the hull.", "A label such as F1 counts that element's sites, in the structure's order.", "The formation energy is relative to bcc Cs, V's fitted energy, Mo's fitted energy and F₂'s fitted energy.", "Our list of phases has no other structure of this formula, so none was compared.", "r²SCAN+U can choose the wrong magnetic order, or give one to a crystal that really has none."], "caution": "Some of these results are doubtful; see the notes after them.", "structure": {"cell": {"a": 7.487, "c": 18.557}, "sites": [["Cs", "6c", 0, 0, 0.3805], ["V", "9d", 0.5, 0, 0.5], ["Mo", "3a", 0, 0, 0], ["F", "18h", 0.1283, 0.8717, 0.1884], ["F", "18h", 0.1352, 0.8648, 0.9417]], "relaxed_in": "r²SCAN+U (U = 1 eV on V and 2.7 eV on Mo)", "before_relaxation": {"source": "a calculated one from the Alexandria database", "space_group": "R-3m", "cell": {"a": 7.667, "c": 18.823}, "sites": [["Cs", "6c", 0, 0, 0.3856], ["V", "9d", 0.5, 0, 0.5], ["Mo", "3a", 0, 0, 0], ["F", "18h", 0.1313, 0.8687, 0.1846], ["F", "18h", 0.1349, 0.8651, 0.9416]]}}, "values": {"formation_energy_eV_per_atom": -3.088, "energy_above_hull_meV_per_atom": 0, "band_gap_eV": 0.0, "states_at_fermi_level_per_eV_per_atom": 0.11, "unenhanced_sommerfeld_coefficient_mJ_per_K2_per_mol_of_atoms": 0.26, "density_g_per_cm3": 4.11, "volume_Å3_per_atom": 16.68, "magnetic_order": "ferromagnetic", "kind_of_order_is_decided_in_this_method": false, "net_moment_μB_per_formula_unit": 11.0, "dimensions_of_bonding": 3, "is_polar": false, "nearest_neighbours_Å": {"V–F": 2.0, "Mo–F": 2.06, "Cs–F": 3.22}, "neighbours": {"Cs": "15 F (6 at 3.22 to 3.23 and 9 at 3.73 to 3.77 Å) [3 more F at 3.93 Å]", "V": "6 F (4 at 2.00 and 2 at 2.05 Å) [VF₆ octahedron, angles 86 to 94°]", "Mo": "6 F at 2.06 Å [MoF₆ octahedron, angles 85 to 95°]", "F1": "2 V at 2.00 Å (139° apart) and 2 Cs at 3.22 and 3.73 Å", "F2": "1 V at 2.05 Å, 1 Mo at 2.06 Å (V–F–Mo 133°) and 1 Cs at 3.23 Å"}, "shortest_distances_of_other_pairs_Å": {"V–V": 3.74, "V–Mo": 3.77}, "lowest_mixture_of_other_formulas": [{"formula": "CsV2F6", "space_group": "Fd-3m", "share_of_atoms": 0.75, "formation_energy_eV_per_atom": -3.189, "structure_is_from": "our own calculations"}, {"formula": "CsMoF4", "space_group": "P2_1/c", "share_of_atoms": 0.167, "formation_energy_eV_per_atom": -2.93, "structure_is_from": "Alexandria"}, {"formula": "MoF3", "space_group": "R-3c", "share_of_atoms": 0.074, "formation_energy_eV_per_atom": -2.795, "structure_is_from": "the Materials Project"}, {"formula": "Mo", "share_of_atoms": 0.009}], "energy_above_that_mixture_meV_per_atom": -1}, "notes_on_the_results": {"notes": ["The states at the Fermi level are averaged over about 0.1 eV. Its bands overlap so little that this average may be what gives it most of them, so they and the Sommerfeld coefficient are only rough.", "Through its 6 F, V shares corners with 4 V (V–F–V 139°) and 2 Mo. Through its 6 F, Mo shares corners with 6 V. That count leaves out Cs.", "The lowest calculated mixture of competing phases rests on the fitted energy of Mo, with which that metal's compounds are usually off by 0.1 eV for each of its atoms, and seldom by over 0.3. Alloys and other metal-rich compounds of Mo are left out in r²SCAN+U, and one of them might lower the mixture.", "The magnetic order is undecided, since the lowest states are too close to rank with confidence.", "Occupations of the d shells' natural orbitals, out of 1 for each spin, with U = 2.7 eV on Mo and 1 eV on V: V, majority 0.99 × 2, 0.71, 0.15, 0.13 and minority 0.13, 0.11, 0.05, 0.04 × 2; Mo, majority 0.98 × 3, 0.23 × 2 and minority 0.20 × 2, 0.09 × 2, 0.08.", "The electrons with a U may settle in several states, and this is the lowest that a search found in this cell.", "Any gap is under 0.05 eV, as the valence and conduction bands touch or nearly do. They are at most 0.01 eV apart.", "The crystal comes out as a metal with its U, which suits insulators: a U favours moments, and an order of charges or orbitals that would open a gap can be missed."]}, "run_times": {"relaxation_and_ground_state": ["The learned potential PET-OMat, first guess at the structure, which DFT may not use (18 atoms): 9 s on 4 vCPUs (AMD EPYC).", "r²SCAN+U single point, 6 runs (18 atoms, spin-polarised): from 10 s (16 k-points, light settings) to 25 s (4×4×4 k-mesh, light settings) on 4 vCPUs (Intel Xeon), summing to 98 s.", "r²SCAN+U single point, 11 runs (spin-polarised): from 8 s (18 atoms, 4×4×4 k-mesh, light settings) to 67 s (36 atoms, 200 k-points) on 16 vCPUs (Intel Xeon), summing to 4.9 min.", "r²SCAN+U search for the lowest filling of the orbitals, 2 runs (18 atoms, 2×2×2 k-mesh, spin-polarised, light settings): 16 to 79 s each on 4 vCPUs (Intel Xeon).", "r²SCAN+U relaxation (18 atoms, 5×5×5 k-mesh, spin-polarised, 6 steps): 21 s on 16 vCPUs (Intel Xeon).", "r²SCAN+U single point (18 atoms, 4×4×4 k-mesh, light settings): 51 s on 4 vCPUs (Intel Xeon).", "r²SCAN+U single point with band energies, 3 runs (18 atoms, 400 k-points, spin-polarised): from 32 s (bands at 103 k-points) to 49 s (bands at 28 k-points) on 16 vCPUs (Intel Xeon), summing to 1.9 min.", "Together these used 2.2 vCPU-hours."]}}